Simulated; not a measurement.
{"property": "adsorption energy", "adsorbate": "tBuCOOH", "adsorbate_name": "pivalic acid", "adsorbate_formula": "C5H10O2", "surface": "bare Cu₂O(111)", "series": ["Adsorption of the carboxylic acids, RCOOH, on bare Cu₂O(111), changing the group R", "Adsorption of tBuCOOH on bare oxides, changing the oxide"], "definition": "The energy of the slab with one adsorbate, less those of the relaxed clean slab and the free adsorbate, so that a negative one means binding. It has no zero-point, thermal or spin–orbit term.", "method": "Plane-wave PAW DFT, with a dipole correction and Gaussian smearing of 0.01 eV, extrapolated to none. r²SCAN+rVV10 relaxed the slabs at a cutoff of 570 eV with the Γ point. rev-vdW-DF2, RPBE-D3, HSE06-D3 and ωB97M-V are self-consistent single points on those structures, at 510 eV (570 for ωB97M-V). D3 is the dftd3 library's, with zero damping for RPBE and Becke–Johnson damping for HSE06. The free adsorbate is in a box, at Γ, relaxed from a conformer that the learned potential OrbMol chose. The DFT code's cutoffs are the middle of a smooth edge, and its single points have its search for lower electronic states. The slab's runs have no spin, and that with the adsorbate was tested for a magnetic state.", "slab": "The slab was cut from the bulk crystal, with 4 trilayers, of which the lowest 2 are held. Its back is bare and relaxed. Its cell has 32 O and 64 Cu, and one adsorbate on one side, which is 0.81 per nm².", "search": "The learned potential PET-MAD with D3 and another learned potential proposed poses from 240 starts and 48 further moves. DFT took a few steps in 10 trials, and went on to relax 4. The search was for the whole molecule, and didn't look for its reactions, whose products may lie much lower. Starts were put in contact, so a barrier may lie between the gas and a structure here.", "known_errors": "Against 25 measured energies of small molecules on bare MgO, TiO₂ and ZnO, r²SCAN+rVV10 passed our check. It missed them by 0.12 eV on average (20% of their mean), always binding too strongly, and changes between like cases by 0.08 eV (23%). The other methods' errors in the energies were 9% in rev-vdW-DF2, 17% in RPBE-D3, 24% in HSE06-D3 and 19% in ωB97M-V. In 76 adsorptions of molecules on silicon and, less often, its oxide and nitride, mostly weak ones, the mean differences from our values corrected to CCSD(T) were 8% (0.05 eV) for r²SCAN+rVV10, 10% for rev-vdW-DF2, 12% for ωB97M-V, 15% for RPBE-D3 and 17% for HSE06-D3. In 70 random cases, two searches that were at least as thorough as this one differed by over 0.05 eV in five (by up to 1.2 eV, or about 50%), and in a sixth only one of them found a minimum with the molecule whole. So a lower structure is missed in a few per cent or more. In 25 cases, 1.3 to 2 times the area moved the energy by 0.02 eV on average (1%), and 0.19 at most. In 27 cases on nine crystalline faces, a slab half as thick again moved it by 0.01 eV on average (1%) and 0.08 at most, but on rutile TiO₂(110) the thickness moved it by up to 0.3 eV (12%).", "notes": ["This is the stoichiometric face, whose singly bonded Cu have sunk sideways, 1.6 Å from their sites, and move easily. A face without them may be more stable, and wasn't tried.", "Relaxed again without the adsorbate, the slab ended 0.11 eV below its first form in r²SCAN+rVV10, and the energies count from that lower one. The search was then made again on the lowered slab, and its counts are of that second one."], "adsorption_energy_eV": {"r²SCAN+rVV10": -1.76, "rev-vdW-DF2": -1.55, "RPBE-D3": -1.52, "HSE06-D3": -1.88, "ωB97M-V": -1.88}, "agreement": "The 5 functionals agree on the sign. They span 0.36 eV, or 20% of r²SCAN+rVV10's value.", "log10_of_the_desorption_rate_per_s": {"about": "Only an estimate, which takes the binding energy for the barrier. Its prefactor of 1e16 per second is assumed, and could be off by two or three powers of ten. Each 0.1 eV of error in the energy is about another, and r²SCAN+rVV10 mostly binds too strongly, so the true rate is probably higher, and may lie outside the range. A reaction may come first.", "150 °C": {"r²SCAN+rVV10": -5, "range_over_the_functionals": [-6, -2]}, "300 °C": {"r²SCAN+rVV10": 1, "range_over_the_functionals": [-1, 3]}}, "in_r²SCAN+rVV10": {"geometry": {"about": "A bond here is a distance within 0.4 Å of the sum of two covalent radii, or 0.3 Å with H.", "binding": "1 of its O is bonded to 1 Cu of the surface. It donates 1 hydrogen bond.", "bonds_to_the_surface": {"adsorbate O (which had bonds to 1 C) to surface Cu (which had bonds to 1 O)": {"ang": [1.84], "bond_index_ICOBI": [0.29]}}, "hydrogen_bonds_ang": [{"adsorbate O–H···O": 1.48}], "height_of_its_lowest_O_over_the_outermost_O_ang": 1.22, "its_most_changed_bonds_free_and_adsorbed_ang": {"O–H": [[0.968, 1.041]], "C–O": [[1.357, 1.295], [1.205, 1.246]]}, "largest_move_in_the_slab_but_for_H_ang": {"Cu": 0.98}, "shortest_distance_to_its_periodic_images_ang": 7.72}, "parts_of_the_energy_eV": {"straining_the_slab": 0.45, "straining_the_adsorbate": 0.32, "joining_the_two_in_those_shapes": -2.53}, "rVV10's_term_within_the_whole_eV": -0.35, "bader_charges_e": {"net_on_the_adsorbate's_atoms": 0.02, "at_its_closest_bonds_before_and_after": {"adsorbate O (which had bonds to 1 C)": [-1.23, -1.25], "surface Cu (which had bonds to 1 O)": [0.33, 0.61]}}, "dipole_of_the_free_adsorbate_debye": 1.76, "shift_of_the_vacuum_level_on_adsorption_eV": -0.64, "structure": {"about": "In Å, from the slab's nearest atom, with z along the outward normal.", "cell_ang": [[11.965, 0.0, 0.0], [-5.982, 10.362, 0.0], [0.0, 0.0, 30.0]], "adsorbate": ["C 1.12 -2.26 4.64", "C 1.59 -2.93 3.34", "C 1.35 -4.44 3.39", "C 3.09 -2.65 3.11", "C 0.88 -2.33 2.15", "O 0.54 -3.06 1.20", "O 0.74 -1.04 2.17", "H 0.06 -2.42 4.81", "H 1.31 -1.19 4.62", "H 1.67 -2.70 5.48", "H 1.87 -4.86 4.25", "H 0.29 -4.67 3.48", "H 1.73 -4.92 2.49", "H 3.28 -1.58 3.06", "H 3.66 -3.07 3.94", "H 3.43 -3.13 2.18", "H 0.36 -0.63 1.29"], "nearest_atoms_of_the_slab": ["O 0.00 0.00 0.00", "Cu 0.30 -2.90 -0.62", "Cu 1.59 -0.41 -0.87", "O 3.49 -4.45 -0.12", "Cu -1.53 -0.77 -0.61", "Cu 3.42 -2.77 -0.77", "Cu -0.13 1.71 -0.64", "Cu 1.98 -5.23 -0.75", "Cu -1.30 -5.63 -0.63", "O 0.06 -2.90 -2.44", "O 3.35 -0.94 -1.05", "O 0.42 -6.17 -1.04"]}}, "orbital_levels_from_the_vacuum_eV": {"about": "A thin slab's edges differ from a thick crystal's, and may be those of either face. An empty level within 1.2 eV of the vacuum is left out.", "r²SCAN+rVV10": {"free_adsorbate": {"highest_filled": -6.61}, "clean_slab_on_the_mesh": {"highest_filled": -5.04, "lowest_empty": -4.18}, "with_the_adsorbate_on_the_mesh": {"highest_filled": -4.4, "lowest_empty": -3.51, "shares_of_those_on_the_adsorbate": [0.0, 0.01]}}, "HSE06": {"free_adsorbate": {"highest_filled": -7.54}, "clean_slab_on_the_mesh": {"highest_filled": -5.63, "lowest_empty": -3.61}, "with_the_adsorbate_on_the_mesh": {"highest_filled": -5.04, "lowest_empty": -3.0, "shares_of_those_on_the_adsorbate": [0.0, 0.01]}}}, "runs_below": "They are those on the slab with its adsorbate, and any that ran out of memory. The references' had like inputs, and are left out with their warnings. The first steps were stopped after six on purpose, which the DFT code can call a failure.", "run_times": ["relaxations with a learned potential, and not DFT, 2 runs (113 atoms): 46 to 61 s each on one shared H100.", "search for poses with the learned potential PET-MAD-S 1.6.0 and D3, 2 runs (113 atoms): 817 to 1,654 s each on 16 vCPUs (AMD EPYC, Intel Xeon).", "r²SCAN+rVV10 first steps from several poses in the DFT code, 6 runs (113 atoms): 215 to 1,875 s each on 8 vCPUs (AMD EPYC, Intel Xeon).", "r²SCAN+rVV10 relaxation, 8 runs (113 atoms): 270 to 878 s each on 8 vCPUs (AMD EPYC, Intel Xeon).", "run in the DFT code that needed more memory, 4 runs: 201 to 2,434 s each on 8 vCPUs (AMD EPYC, Intel Xeon).", "r²SCAN+rVV10 single point, 3 runs (113 atoms): 341 to 827 s each on 16 vCPUs (AMD EPYC, Intel Xeon).", "r²SCAN+rVV10 single point (113 atoms): 1,014 s on 8 vCPUs (Intel Xeon).", "rev-vdW-DF2 and RPBE single points (113 atoms): 130 s on 8 vCPUs (Intel Xeon).", "HSE06 single point (113 atoms): 1,378 s on 8 vCPUs (Intel Xeon).", "ωB97M-V single point (113 atoms): 1,583 s on 16 vCPUs (Intel Xeon)."]}